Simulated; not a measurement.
{"material": "amorphous B₀.₅Ga₀.₅O₀.₉₁N₀.₃₉ on Ge", "family": "amorphous insulators on silicon, germanium and other cubic channels", "design": {"channel": "Ge", "host": "B", "guest": "Ga", "share": 0.5, "nitrogen": 0.3}, "what": "one periodic stack of amorphous B₀.₅Ga₀.₅O₀.₉₁N₀.₃₉ and Ge(001), with two interfaces", "formula": "Ga36B36Ge88N32O76", "method": "A stack is periodic, with two abrupt interfaces on Ge(001), and has no native oxide, interlayer, hydrogen or fixed charge. The insulator has just enough extra anions to take the electrons of the faces' cut bonds. The insulator was melted and quenched between the faces by the learned potential PET-MAD, with every mass set to 25 u, under restraints that keep the channel whole, its back bonds free of anions, the anions apart and the film unpolarised. Then r²SCAN relaxed it for up to about eight steps at one k-point, with the channel's inner planes held, and lined up the two sides by the potentials at their atoms. The insulator's edges are medians over 6 cells of the glass alone, which PET-MAD quenched and r²SCAN relaxed. They are from PBE0 with 1/ε∞ of exact exchange, in one snapshot of PET-MAD's zero-point and 300 K vibrations. The channel's edges are HSE06's at r²SCAN's lattice, with the valence edge raised as spin–orbit coupling raises r²SCAN's. The code is our DFT code, but for the channel's lattice and spin–orbit shift and the glass's ε∞, which are VASP's.", "check_against_measurements": {"summary": "This method failed its check, against internal photoemission from one group on 12 channels and photoemission from seven groups on silicon. Between channels, a change in the insulator's conduction edge over the channel's valence edge was 0.68 eV off (root mean square), where 0.5 was allowed and predicting no change gives 0.70. A change of insulator was 0.69 eV off for electrons, against 0.64, and 0.87 for holes, against 0.92. Without silica, both were about twice as far off as predicting no change. Against internal photoemission, the conduction edges of insulators other than silica lay 0.5 eV too low on silicon, on average, and 0.5 eV too high on germanium. Barriers for holes were 0.7 eV too high on average, and Al₂O₃'s and HfO₂'s on silicon 0.9 to 2.3 eV too high. Nine of the alloy channels weren't compared, SiGe among them. The channel's gap, which the barrier for electrons subtracts, is unchecked, as are the density, the permittivity and the bonds.", "properties": {}}, "caveats": ["The potential feels no long-range field, and it sets where the ions near the interface end up, and so the interface's dipole. Melting eight pairs again in r²SCAN moved their mean barriers by up to 0.7 eV, and the standard errors leave that out.", "A stack has a gap if r²SCAN gives it over 0.3 eV at its one k-point. The others are averaged in, and the mean is unsound if they are the majority.", "By our own rule, a cell is partly crystallised if its cations' strongest Bragg peak is over half a perfect crystal's. Glassy ones have 0.15 to 0.4 of it, and some lie between.", "The hybrid's gaps of these glasses can miss those of real films by about 2 eV either way. Silica's is 9.9 eV against a measured 8.9 (Afanas'ev and Stesmans, 2000)."], "this_stack": {"electron_barrier_ev": 2.406, "hole_barrier_ev": 2.431, "r2scan_gap_at_one_k_point_ev": 0.644}, "mean_of_all_stacks": {"electron_barrier_ev": 2.144, "hole_barrier_ev": 2.695, "percent_with_a_gap": 50.0}, "partly_crystallised": false, "strongest_bragg_peak_of_the_cations": 0.172, "mean_atom_of_the_channel_faces": {"bonds_to_insulator_anions": 2.0, "bonds_to_insulator_cations": 0.0, "bonds_along_the_face": 0.0, "share_with_under_four_bonds": 0.0}, "largest_force_left_ev_angstrom": 0.076, "quench_ps": 15.3, "structure_from_learned_potential": {"lattice_angstrom": [[11.361, 0.0, 0.0], [0.0, 11.361, 0.0], [0.0, 0.0, 33.577]], "sites_fractional": [["Ge", 0.9827, 0.9772, 0.4309], ["Ge", 0.2757, 0.2758, 0.4187], ["Ge", 0.9539, 0.4809, 0.419], ["Ge", 0.2468, 0.7748, 0.4299], ["Ge", 0.557, 0.0695, 0.4228], ["Ge", 0.7682, 0.266, 0.42], ["Ge", 0.4963, 0.4801, 0.4139], ["Ge", 0.7597, 0.7733, 0.4329], ["Ge", 0.1188, 0.3821, 0.3822], ["Ge", 0.3845, 0.1278, 0.38], ["Ge", 0.1127, 0.8745, 0.3826], ["Ge", 0.373, 0.6339, 0.3848], ["Ge", 0.6317, 0.3677, 0.3742], ["Ge", 0.886, 0.1221, 0.384], ["Ge", 0.6354, 0.8909, 0.3855], ["Ge", 0.8531, 0.6329, 0.3814], ["Ge", 0.0041, 0.249, 0.3398], ["Ge", 0.2485, 0.9985, 0.3407], ["Ge", 0.9953, 0.746, 0.3398], ["Ge", 0.2499, 0.5059, 0.3404], ["Ge", 0.4999, 0.2484, 0.3354], ["Ge", 0.7574, 0.004, 0.3397], ["Ge", 0.5036, 0.759, 0.3422], ["Ge", 0.7474, 0.5033, 0.3362], ["Ge", 0.125, 0.125, 0.2961], ["Ge", 0.375, 0.375, 0.2961], ["Ge", 0.125, 0.625, 0.2961], ["Ge", 0.375, 0.875, 0.2961], ["Ge", 0.625, 0.125, 0.2961], ["Ge", 0.875, 0.375, 0.2961], ["Ge", 0.625, 0.625, 0.2961], ["Ge", 0.875, 0.875, 0.2961], ["Ge", 0.0, 0.0, 0.2538], ["Ge", 0.25, 0.25, 0.2538], ["Ge", 0.0, 0.5, 0.2538], ["Ge", 0.25, 0.75, 0.2538], ["Ge", 0.5, 0.0, 0.2538], ["Ge", 0.75, 0.25, 0.2538], ["Ge", 0.5, 0.5, 0.2538], ["Ge", 0.75, 0.75, 0.2538], ["Ge", 0.125, 0.375, 0.2115], ["Ge", 0.375, 0.125, 0.2115], ["Ge", 0.125, 0.875, 0.2115], ["Ge", 0.375, 0.625, 0.2115], ["Ge", 0.625, 0.375, 0.2115], ["Ge", 0.875, 0.125, 0.2115], ["Ge", 0.625, 0.875, 0.2115], ["Ge", 0.875, 0.625, 0.2115], ["Ge", 0.0, 0.25, 0.1692], ["Ge", 0.25, 0.0, 0.1692], ["Ge", 0.0, 0.75, 0.1692], ["Ge", 0.25, 0.5, 0.1692], ["Ge", 0.5, 0.25, 0.1692], ["Ge", 0.75, 0.0, 0.1692], ["Ge", 0.5, 0.75, 0.1692], ["Ge", 0.75, 0.5, 0.1692], ["Ge", 0.125, 0.125, 0.1269], ["Ge", 0.375, 0.375, 0.1269], ["Ge", 0.125, 0.625, 0.1269], ["Ge", 0.375, 0.875, 0.1269], ["Ge", 0.625, 0.125, 0.1269], ["Ge", 0.875, 0.375, 0.1269], ["Ge", 0.625, 0.625, 0.1269], ["Ge", 0.875, 0.875, 0.1269], ["Ge", 0.9995, 0.9986, 0.084], ["Ge", 0.2585, 0.2438, 0.0845], ["Ge", 0.0035, 0.4975, 0.0855], ["Ge", 0.2556, 0.7449, 0.0816], ["Ge", 0.5012, 0.9928, 0.083], ["Ge", 0.755, 0.2437, 0.0834], ["Ge", 0.4987, 0.4938, 0.0844], ["Ge", 0.7566, 0.7482, 0.0843], ["Ge", 0.1277, 0.3693, 0.0459], ["Ge", 0.3826, 0.12, 0.0394], ["Ge", 0.1304, 0.8809, 0.0423], ["Ge", 0.3774, 0.606, 0.0377], ["Ge", 0.6248, 0.3669, 0.0436], ["Ge", 0.8707, 0.1108, 0.0386], ["Ge", 0.6219, 0.8574, 0.0413], ["Ge", 0.8925, 0.6299, 0.0432], ["Ge", 0.0197, 0.231, 0.0037], ["Ge", 0.2278, 0.0225, 0.9974], ["Ge", 0.0328, 0.7425, 0.9975], ["Ge", 0.2609, 0.4588, 0.9965], ["Ge", 0.5428, 0.2115, 0.9984], ["Ge", 0.7311, 0.9879, 0.9967], ["Ge", 0.5315, 0.7017, 0.9975], ["Ge", 0.7464, 0.5105, 0.0101], ["O", 0.1594, 0.6979, 0.9682], ["Ga", 0.3108, 0.5654, 0.8077], ["B", 0.2507, 0.5335, 0.6385], ["N", 0.0006, 0.3884, 0.5811], ["N", 0.4686, 0.0215, 0.8943], ["O", 0.2839, 0.2253, 0.9221], ["Ga", 0.8306, 0.6657, 0.6749], ["O", 0.8111, 0.9734, 0.5622], ["B", 0.8412, 0.7891, 0.7993], ["B", 0.5023, 0.4625, 0.523], ["Ga", 0.5631, 0.4266, 0.6808], ["O", 0.007, 0.3214, 0.9563], ["N", 0.1678, 0.9601, 0.7632], ["Ga", 0.296, 0.8053, 0.8514], ["N", 0.916, 0.7622, 0.6408], ["N", 0.1834, 0.6287, 0.6575], ["O", 0.2684, 0.6545, 0.5403], ["N", 0.1517, 0.1596, 0.5559], ["O", 0.6192, 0.5385, 0.4416], ["O", 0.1316, 0.4497, 0.8818], ["Ga", 0.308, 0.0408, 0.9037], ["O", 0.5986, 0.2018, 0.609], ["O", 0.9633, 0.2348, 0.4979], ["N", 0.8125, 0.4951, 0.868], ["B", 0.1437, 0.6352, 0.6988], ["N", 0.2253, 0.7036, 0.8147], ["B", 0.365, 0.2663, 0.9491], ["N", 0.4412, 0.1423, 0.5427], ["O", 0.8448, 0.379, 0.6301], ["N", 0.6982, 0.7202, 0.705], ["O", 0.1672, 0.8223, 0.4822], ["B", 0.8805, 0.1144, 0.6235], ["O", 0.3577, 0.2924, 0.6029], ["O", 0.4551, 0.8394, 0.8516], ["B", 0.568, 0.2115, 0.647], ["O", 0.8006, 0.7042, 0.827], ["Ga", 0.5067, 0.2719, 0.5713], ["O", 0.6213, 0.1405, 0.6755], ["N", 0.5961, 0.5187, 0.7314], ["O", 0.3521, 0.8942, 0.4359], ["Ga", 0.6942, 0.7498, 0.8674], ["O", 0.8457, 0.401, 0.9888], ["N", 0.9821, 0.4458, 0.5079], ["N", 0.1386, 0.5361, 0.7256], ["Ga", 0.3016, 0.1387, 0.5781], ["O", 0.9368, 0.794, 0.9597], ["N", 0.7342, 0.0221, 0.7192], ["B", 0.8312, 0.8117, 0.9422], ["O", 0.7573, 0.9014, 0.9517], ["Ga", 0.1584, 0.5982, 0.913], ["B", 0.9359, 0.3458, 0.486], ["O", 0.2469, 0.9677, 0.8566], ["Ga", 0.7026, 0.1203, 0.7661], ["Ga", 0.3606, 0.1213, 0.494], ["B", 0.9075, 0.4463, 0.6021], ["B", 0.7121, 0.4411, 0.8846], ["O", 0.0675, 0.9427, 0.6444], ["O", 0.5411, 0.5659, 0.506], ["O", 0.7076, 0.403, 0.923], ["O", 0.197, 0.4693, 0.9484], ["Ga", 0.2985, 0.9776, 0.7334], ["Ga", 0.5801, 0.1067, 0.922], ["O", 0.2363, 0.2096, 0.8086], ["O", 0.0069, 0.589, 0.4539], ["N", 0.3013, 0.4316, 0.6599], ["B", 0.6022, 0.8089, 0.4976], ["Ga", 0.1363, 0.7371, 0.5304], ["Ga", 0.2908, 0.7963, 0.9474], ["N", 0.8715, 0.0747, 0.7737], ["O", 0.0789, 0.2083, 0.8859], ["O", 0.6537, 0.6099, 0.9816], ["O", 0.2254, 0.416, 0.8029], ["O", 0.5804, 0.6389, 0.872], ["Ga", 0.142, 0.3242, 0.9179], ["B", 0.2386, 0.557, 0.5614], ["O", 0.86, 0.1581, 0.5855], ["Ga", 0.0908, 0.7561, 0.6373], ["B", 0.5098, 0.9258, 0.8718], ["N", 0.2646, 0.2516, 0.476], ["Ga", 0.1116, 0.1683, 0.5012], ["O", 0.2787, 0.54, 0.5989], ["O", 0.599, 0.429, 0.8656], ["O", 0.8459, 0.5018, 0.7658], ["O", 0.0716, 0.7711, 0.5809], ["B", 0.7196, 0.0722, 0.6786], ["Ga", 0.9846, 0.4776, 0.7287], ["O", 0.2889, 0.3039, 0.746], ["Ga", 0.9069, 0.9135, 0.6634], ["O", 0.798, 0.7331, 0.9115], ["O", 0.335, 0.3216, 0.9841], ["O", 0.6395, 0.9053, 0.8709], ["O", 0.5619, 0.4107, 0.5526], ["N", 0.6355, 0.0977, 0.9757], ["B", 0.254, 0.3033, 0.7846], ["B", 0.818, 0.4201, 0.6669], ["O", 0.7904, 0.768, 0.5551], ["O", 0.1236, 0.1331, 0.9827], ["B", 0.6285, 0.6163, 0.7003], ["O", 0.0338, 0.6745, 0.8841], ["N", 0.8681, 0.3688, 0.4487], ["Ga", 0.0526, 0.8557, 0.7469], ["O", 0.7079, 0.1018, 0.8878], ["N", 0.4862, 0.0275, 0.4709], ["O", 0.5247, 0.9006, 0.7507], ["O", 0.4466, 0.5072, 0.9366], ["O", 0.8714, 0.8759, 0.4502], ["B", 0.4367, 0.9072, 0.4646], ["N", 0.8765, 0.5139, 0.6876], ["O", 0.6577, 0.1756, 0.445], ["O", 0.5893, 0.5405, 0.8041], ["O", 0.3853, 0.031, 0.7762], ["Ga", 0.4345, 0.6291, 0.9022], ["N", 0.2867, 0.7065, 0.8999], ["N", 0.263, 0.957, 0.9501], ["B", 0.5447, 0.5334, 0.8444], ["B", 0.7841, 0.0903, 0.5593], ["B", 0.3764, 0.3405, 0.6406], ["Ga", 0.6714, 0.858, 0.7336], ["Ga", 0.898, 0.5982, 0.9005], ["B", 0.0506, 0.4375, 0.5451], ["O", 0.002, 0.1405, 0.6329], ["O", 0.8343, 0.9551, 0.858], ["N", 0.9691, 0.815, 0.7992], ["O", 0.4564, 0.7502, 0.9537], ["O", 0.9994, 0.6557, 0.5206], ["N", 0.9321, 0.9266, 0.7178], ["O", 0.7252, 0.3611, 0.6871], ["B", 0.0918, 0.0593, 0.6455], ["Ga", 0.0669, 0.7001, 0.8277], ["O", 0.3493, 0.9818, 0.6837], ["O", 0.6043, 0.5737, 0.663], ["Ga", 0.7314, 0.419, 0.7404], ["O", 0.409, 0.5469, 0.7647], ["B", 0.9928, 0.5658, 0.4937], ["O", 0.1951, 0.1068, 0.6567], ["O", 0.7512, 0.2779, 0.7687], ["O", 0.3436, 0.0293, 0.6154], ["Ga", 0.0852, 0.4191, 0.8312], ["B", 0.3503, 0.3577, 0.4789], ["N", 0.6738, 0.7174, 0.4772], ["B", 0.9316, 0.4198, 0.9615], ["B", 0.5015, 0.9961, 0.7743], ["B", 0.612, 0.6054, 0.4756], ["N", 0.3864, 0.3846, 0.4391], ["O", 0.4861, 0.8132, 0.4827], ["N", 0.0868, 0.0266, 0.47], ["Ga", 0.5736, 0.0446, 0.5241], ["N", 0.6419, 0.8932, 0.5253], ["O", 0.7011, 0.1397, 0.537], ["Ga", 0.2166, 0.0474, 0.8078], ["N", 0.4927, 0.2478, 0.9442], ["O", 0.5828, 0.064, 0.7942], ["O", 0.4192, 0.5344, 0.8495], ["Ga", 0.9122, 0.7105, 0.5824], ["O", 0.8783, 0.5594, 0.5968], ["N", 0.8108, 0.0484, 0.6496], ["B", 0.7507, 0.8759, 0.5473], ["O", 0.0014, 0.32, 0.7385], ["O", 0.2669, 0.9912, 0.5066], ["O", 0.096, 0.744, 0.7082], ["N", 0.4818, 0.3013, 0.6614], ["B", 0.2991, 0.0361, 0.6522], ["O", 0.9942, 0.2796, 0.8244], ["B", 0.5265, 0.5376, 0.7684], ["B", 0.8565, 0.0051, 0.7357], ["B", 0.1742, 0.9488, 0.4858], ["Ga", 0.2483, 0.4217, 0.7125], ["Ga", 0.0324, 0.2317, 0.5823], ["Ga", 0.8401, 0.5407, 0.8172], ["Ga", 0.9211, 0.2354, 0.7731], ["B", 0.0429, 0.1881, 0.8492], ["O", 0.0525, 0.0777, 0.8322], ["Ga", 0.5472, 0.3951, 0.9237], ["O", 0.9553, 0.525, 0.9447], ["O", 0.3945, 0.4069, 0.5123], ["O", 0.0069, 0.5508, 0.8142], ["O", 0.1632, 0.4774, 0.5431], ["B", 0.732, 0.9973, 0.8722], ["O", 0.7609, 0.8514, 0.7802], ["Ga", 0.9325, 0.9805, 0.8159]]}, "structure_after_r2scan": {"lattice_angstrom": [[11.361, 0.0, 0.0], [0.0, 11.361, 0.0], [0.0, 0.0, 33.577]], "sites_fractional": [["Ge", 0.9788, 0.974, 0.4293], ["Ge", 0.2725, 0.2735, 0.4181], ["Ge", 0.9542, 0.4754, 0.4165], ["Ge", 0.2456, 0.7771, 0.4279], ["Ge", 0.5511, 0.0685, 0.4224], ["Ge", 0.7639, 0.2646, 0.4184], ["Ge", 0.4937, 0.4767, 0.4149], ["Ge", 0.756, 0.7697, 0.432], ["Ge", 0.1183, 0.3778, 0.3809], ["Ge", 0.382, 0.1283, 0.3796], ["Ge", 0.1101, 0.8727, 0.3816], ["Ge", 0.3738, 0.6313, 0.3854], ["Ge", 0.6287, 0.3697, 0.3738], ["Ge", 0.8827, 0.1206, 0.3837], ["Ge", 0.6336, 0.8912, 0.3861], ["Ge", 0.8518, 0.629, 0.3816], ["Ge", 0.002, 0.2464, 0.3388], ["Ge", 0.2477, 0.9973, 0.34], ["Ge", 0.9931, 0.7435, 0.3391], ["Ge", 0.2494, 0.5047, 0.3402], ["Ge", 0.4987, 0.2481, 0.3349], ["Ge", 0.7553, 0.0025, 0.3391], ["Ge", 0.5025, 0.7605, 0.3423], ["Ge", 0.7462, 0.5031, 0.3356], ["Ge", 0.125, 0.125, 0.2961], ["Ge", 0.375, 0.375, 0.2961], ["Ge", 0.125, 0.625, 0.2961], ["Ge", 0.375, 0.875, 0.2961], ["Ge", 0.625, 0.125, 0.2961], ["Ge", 0.875, 0.375, 0.2961], ["Ge", 0.625, 0.625, 0.2961], ["Ge", 0.875, 0.875, 0.2961], ["Ge", 0.0, 0.0, 0.2538], ["Ge", 0.25, 0.25, 0.2538], ["Ge", 0.0, 0.5, 0.2538], ["Ge", 0.25, 0.75, 0.2538], ["Ge", 0.5, 0.0, 0.2538], ["Ge", 0.75, 0.25, 0.2538], ["Ge", 0.5, 0.5, 0.2538], ["Ge", 0.75, 0.75, 0.2538], ["Ge", 0.125, 0.375, 0.2115], ["Ge", 0.375, 0.125, 0.2115], ["Ge", 0.125, 0.875, 0.2115], ["Ge", 0.375, 0.625, 0.2115], ["Ge", 0.625, 0.375, 0.2115], ["Ge", 0.875, 0.125, 0.2115], ["Ge", 0.625, 0.875, 0.2115], ["Ge", 0.875, 0.625, 0.2115], ["Ge", 0.0, 0.25, 0.1692], ["Ge", 0.25, 0.0, 0.1692], ["Ge", 0.0, 0.75, 0.1692], ["Ge", 0.25, 0.5, 0.1692], ["Ge", 0.5, 0.25, 0.1692], ["Ge", 0.75, 0.0, 0.1692], ["Ge", 0.5, 0.75, 0.1692], ["Ge", 0.75, 0.5, 0.1692], ["Ge", 0.125, 0.125, 0.1269], ["Ge", 0.375, 0.375, 0.1269], ["Ge", 0.125, 0.625, 0.1269], ["Ge", 0.375, 0.875, 0.1269], ["Ge", 0.625, 0.125, 0.1269], ["Ge", 0.875, 0.375, 0.1269], ["Ge", 0.625, 0.625, 0.1269], ["Ge", 0.875, 0.875, 0.1269], ["Ge", 0.9981, 0.0012, 0.0843], ["Ge", 0.2562, 0.247, 0.0846], ["Ge", 0.0007, 0.5008, 0.0858], ["Ge", 0.2542, 0.7467, 0.0822], ["Ge", 0.4989, 0.995, 0.0831], ["Ge", 0.7539, 0.2453, 0.0836], ["Ge", 0.4975, 0.4951, 0.0846], ["Ge", 0.7553, 0.7505, 0.0845], ["Ge", 0.126, 0.3753, 0.0459], ["Ge", 0.3811, 0.1256, 0.0394], ["Ge", 0.1309, 0.8851, 0.043], ["Ge", 0.3765, 0.6106, 0.038], ["Ge", 0.6249, 0.3707, 0.0438], ["Ge", 0.8704, 0.1149, 0.038], ["Ge", 0.6219, 0.8619, 0.0414], ["Ge", 0.8916, 0.6344, 0.0428], ["Ge", 0.0201, 0.2366, 0.0044], ["Ge", 0.2271, 0.0275, 0.9981], ["Ge", 0.0305, 0.751, 0.998], ["Ge", 0.2589, 0.4655, 0.9971], ["Ge", 0.5409, 0.2184, 0.9994], ["Ge", 0.7279, 0.9949, 0.9973], ["Ge", 0.5298, 0.7072, 0.998], ["Ge", 0.7449, 0.5154, 0.0103], ["O", 0.1556, 0.7047, 0.9687], ["Ga", 0.3067, 0.5716, 0.8089], ["B", 0.2473, 0.5407, 0.6385], ["N", 0.9838, 0.3856, 0.5788], ["N", 0.4653, 0.0294, 0.8951], ["O", 0.2817, 0.2343, 0.9234], ["Ga", 0.8256, 0.6699, 0.6757], ["O", 0.7961, 0.9709, 0.564], ["B", 0.8368, 0.7975, 0.8006], ["B", 0.4936, 0.4632, 0.523], ["Ga", 0.5627, 0.4332, 0.682], ["O", 0.0065, 0.3273, 0.957], ["N", 0.17, 0.9596, 0.7642], ["Ga", 0.2932, 0.8127, 0.8522], ["N", 0.9087, 0.7667, 0.6408], ["N", 0.178, 0.6352, 0.6571], ["O", 0.2607, 0.6567, 0.5395], ["N", 0.1428, 0.1596, 0.5553], ["O", 0.6162, 0.5267, 0.4441], ["O", 0.1284, 0.4575, 0.8823], ["Ga", 0.3044, 0.0468, 0.9042], ["O", 0.5894, 0.1982, 0.6094], ["O", 0.957, 0.2317, 0.4956], ["N", 0.8093, 0.5031, 0.8686], ["B", 0.1378, 0.6414, 0.6986], ["N", 0.222, 0.71, 0.8163], ["B", 0.3627, 0.2753, 0.9503], ["N", 0.4321, 0.1426, 0.5427], ["O", 0.8343, 0.3838, 0.6304], ["N", 0.6973, 0.7265, 0.7081], ["O", 0.1654, 0.818, 0.4786], ["B", 0.8711, 0.1166, 0.6239], ["O", 0.3527, 0.2965, 0.603], ["O", 0.4523, 0.8483, 0.852], ["B", 0.5639, 0.2173, 0.6476], ["O", 0.7968, 0.7119, 0.8281], ["Ga", 0.5007, 0.2707, 0.5716], ["O", 0.6186, 0.1515, 0.6771], ["N", 0.5918, 0.524, 0.733], ["O", 0.3477, 0.8978, 0.4337], ["Ga", 0.6912, 0.7585, 0.8683], ["O", 0.8432, 0.4047, 0.9889], ["N", 0.982, 0.4433, 0.5051], ["N", 0.1359, 0.5428, 0.7257], ["Ga", 0.2928, 0.144, 0.5785], ["O", 0.9349, 0.8044, 0.9605], ["N", 0.729, 0.0287, 0.7207], ["B", 0.8287, 0.8197, 0.943], ["O", 0.7541, 0.9086, 0.9525], ["Ga", 0.1561, 0.6051, 0.9133], ["B", 0.9333, 0.3437, 0.484], ["O", 0.2432, 0.9746, 0.8575], ["Ga", 0.699, 0.1256, 0.768], ["Ga", 0.3525, 0.12, 0.4942], ["B", 0.8962, 0.4477, 0.6011], ["B", 0.7102, 0.4488, 0.8856], ["O", 0.0599, 0.9459, 0.643], ["O", 0.5316, 0.568, 0.5065], ["O", 0.7059, 0.4105, 0.924], ["O", 0.1955, 0.4767, 0.9492], ["Ga", 0.3013, 0.9793, 0.7347], ["Ga", 0.5767, 0.1153, 0.9227], ["O", 0.2302, 0.2167, 0.8088], ["O", 0.0157, 0.5813, 0.4501], ["N", 0.2989, 0.4394, 0.6599], ["B", 0.5941, 0.8076, 0.4959], ["Ga", 0.1268, 0.7343, 0.5289], ["Ga", 0.288, 0.8022, 0.9482], ["N", 0.8677, 0.0811, 0.7745], ["O", 0.0799, 0.2145, 0.8861], ["O", 0.6513, 0.6151, 0.982], ["O", 0.2211, 0.4232, 0.8038], ["O", 0.5779, 0.6471, 0.8731], ["Ga", 0.1404, 0.332, 0.918], ["B", 0.2307, 0.5619, 0.5622], ["O", 0.8493, 0.1564, 0.5855], ["Ga", 0.0835, 0.7594, 0.636], ["B", 0.507, 0.9342, 0.8724], ["N", 0.2579, 0.2498, 0.475], ["Ga", 0.1041, 0.165, 0.5006], ["O", 0.2764, 0.5467, 0.599], ["O", 0.5958, 0.4369, 0.8671], ["O", 0.8414, 0.5109, 0.7659], ["O", 0.0607, 0.7685, 0.5792], ["B", 0.7142, 0.0787, 0.68], ["Ga", 0.9824, 0.483, 0.7289], ["O", 0.2866, 0.3122, 0.7468], ["Ga", 0.9019, 0.9178, 0.6642], ["O", 0.7958, 0.7407, 0.9125], ["O", 0.333, 0.3287, 0.9857], ["O", 0.6366, 0.9139, 0.872], ["O", 0.5547, 0.4085, 0.5515], ["N", 0.6317, 0.1042, 0.9766], ["B", 0.2494, 0.3109, 0.7851], ["B", 0.8162, 0.426, 0.6677], ["O", 0.7836, 0.7665, 0.5529], ["O", 0.1233, 0.1385, 0.9838], ["B", 0.6284, 0.6225, 0.7027], ["O", 0.0311, 0.6817, 0.8851], ["N", 0.8652, 0.3676, 0.4466], ["Ga", 0.0497, 0.8619, 0.7471], ["O", 0.7052, 0.1104, 0.889], ["N", 0.4795, 0.028, 0.4705], ["O", 0.5174, 0.9101, 0.7519], ["O", 0.4441, 0.5151, 0.9381], ["O", 0.8678, 0.8729, 0.4482], ["B", 0.4304, 0.9088, 0.4635], ["N", 0.8807, 0.5196, 0.6862], ["O", 0.6512, 0.176, 0.4429], ["O", 0.5863, 0.5473, 0.8054], ["O", 0.382, 0.0432, 0.7779], ["Ga", 0.4317, 0.6359, 0.903], ["N", 0.2843, 0.7135, 0.9008], ["N", 0.2597, 0.9626, 0.9505], ["B", 0.5416, 0.5411, 0.8456], ["B", 0.7715, 0.0883, 0.5604], ["B", 0.3738, 0.3482, 0.6404], ["Ga", 0.6657, 0.8652, 0.7355], ["Ga", 0.8953, 0.6053, 0.9012], ["B", 0.0399, 0.4383, 0.5445], ["O", 0.9936, 0.1433, 0.6324], ["O", 0.8317, 0.9634, 0.8594], ["N", 0.9646, 0.8226, 0.8001], ["O", 0.4541, 0.7572, 0.9547], ["O", 0.9948, 0.6556, 0.515], ["N", 0.9288, 0.9343, 0.7184], ["O", 0.7257, 0.3691, 0.6898], ["B", 0.084, 0.0623, 0.6451], ["Ga", 0.063, 0.7083, 0.8283], ["O", 0.3447, 0.99, 0.6845], ["O", 0.6115, 0.5795, 0.6649], ["Ga", 0.7263, 0.4233, 0.7431], ["O", 0.4057, 0.5564, 0.7662], ["B", 0.9957, 0.5624, 0.49], ["O", 0.1858, 0.1098, 0.6575], ["O", 0.7465, 0.2839, 0.7713], ["O", 0.3364, 0.0374, 0.6162], ["Ga", 0.0802, 0.4265, 0.8317], ["B", 0.3442, 0.357, 0.4787], ["N", 0.6647, 0.7152, 0.4754], ["B", 0.9297, 0.4251, 0.962], ["B", 0.4974, 0.0052, 0.7765], ["B", 0.6052, 0.6019, 0.4761], ["N", 0.3822, 0.3818, 0.439], ["O", 0.4784, 0.8128, 0.4805], ["N", 0.0829, 0.023, 0.4686], ["Ga", 0.5635, 0.042, 0.5244], ["N", 0.6332, 0.8908, 0.5239], ["O", 0.6903, 0.1379, 0.5373], ["Ga", 0.2147, 0.0537, 0.8079], ["N", 0.4899, 0.2563, 0.9454], ["O", 0.5806, 0.0688, 0.7968], ["O", 0.4162, 0.5418, 0.8509], ["Ga", 0.8992, 0.7151, 0.5843], ["O", 0.8713, 0.5617, 0.5955], ["N", 0.8037, 0.0517, 0.6509], ["B", 0.7402, 0.8739, 0.5468], ["O", 0.9978, 0.3265, 0.7402], ["O", 0.2627, 0.986, 0.5049], ["O", 0.0875, 0.7491, 0.7081], ["N", 0.481, 0.3115, 0.6606], ["B", 0.292, 0.0426, 0.653], ["O", 0.99, 0.2867, 0.8257], ["B", 0.5228, 0.545, 0.7699], ["B", 0.8525, 0.0118, 0.7364], ["B", 0.171, 0.9448, 0.4835], ["Ga", 0.2474, 0.4299, 0.7129], ["Ga", 0.0209, 0.2307, 0.5812], ["Ga", 0.8362, 0.5489, 0.8175], ["Ga", 0.9167, 0.2419, 0.7745], ["B", 0.0418, 0.195, 0.8495], ["O", 0.05, 0.0848, 0.8322], ["Ga", 0.5453, 0.4038, 0.9247], ["O", 0.9521, 0.5308, 0.9454], ["O", 0.3849, 0.4091, 0.512], ["O", 0.0026, 0.5587, 0.8151], ["O", 0.1505, 0.4833, 0.5461], ["B", 0.7291, 0.0057, 0.8733], ["O", 0.7554, 0.8603, 0.7821], ["Ga", 0.9293, 0.9872, 0.8168]]}, "definitions": "The barrier for holes is the channel's valence edge less the insulator's, and that for electrons is the insulator's conduction edge less the channel's. By our own rule, the glass's valence edge passes over one filled level for every 20 anions, which in oxides usually puts it 0.2 to 0.7 eV under the highest, and with nitrogen can put it further. Its conduction edge passes over up to as many empty levels that are spread over fewer than ten atoms.", "run_times": ["r²SCAN and HSE06 on the channel's crystal in our DFT code (8 atoms): 44 s on 16 vCPUs (Intel Xeon).", "melt, quench and vibrations of the glass with PET-MAD, 6 runs (134 atoms): 4,200 to 6,665 s each on 4 vCPUs (AMD EPYC).", "r²SCAN relaxation of the glass in our DFT code, 6 runs (134 atoms): 223 to 1,014 s each on 16 vCPUs (AMD EPYC, Intel Xeon).", "levels of the glass in our DFT code, once with HSE06 and twice with dielectric-dependent PBE0, 6 runs (134 atoms): 351 to 719 s each on 16 vCPUs (AMD EPYC, Intel Xeon).", "melt and quench of the insulator on the channel with PET-MAD, 10 runs (268 atoms): 950 to 1,632 s each on 16 vCPUs (AMD EPYC, Intel Xeon).", "r²SCAN relaxation of the stack in our DFT code, 10 runs (268 atoms): 263 to 537 s each on 16 vCPUs (AMD EPYC, Intel Xeon)."]}